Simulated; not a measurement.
{"formula": "Sr2ZnO3", "space_group": "Pnma", "property": "surface energy and band edges", "of": {"face": "(1 0 0)", "termination": "O, with Sr at 0.80 Å beneath it as cut"}, "method": {"name": "r²SCAN on a slab, with HSE06 for the band edges that are marked so", "program": "dft", "known_error": "In our tests on ten faces, ionisation energies were on average 0.4 eV off in HSE06 and 0.8 in r²SCAN, and up to 1.1 and 1.7 too low (MgO), and seven faces' affinities 0.3 and 0.4 eV off on average, and up to 0.9 and 1.2; the surface energy is untested."}, "notes": ["The band edges are the crystal's own, and leave out the face's states in the gap.", "The cut isn't flat, but goes round some atoms.", "The cut breaks 24.7 Sr–O (2.55 to 2.66 Å) bonds per nm², for the two new faces together.", "The slab is bare and stoichiometric. A learned potential (PET-OMat) chose its cut and starting positions, from which r²SCAN relaxed it, with its middle held. A reconstruction may have been missed.", "The remaining notes are on the crystal's structure and ground state.", "The gap in r²SCAN is typically 20 to 30% too narrow, by our tests."], "values": {"surface_energy_J_per_m2": 1.21, "ionisation_energy_eV": 4.97, "electron_affinity_eV": 1.68, "ionisation_energy_hse06_eV": 5.64, "electron_affinity_hse06_eV": 1.34, "gap_at_face_eV": 1.74, "filled_surface_states_above_valence_top_eV": 1.23, "empty_surface_states_below_conduction_bottom_eV": 0.33, "tensile_surface_stress_averaged_over_directions_N_per_m": 0.4, "outer_atoms_move_out_from_slab_middle_A": {"O": -0.4}}, "structure": {"cell": {"a": 7.222, "b": 3.485, "c": 13.917}, "sites": [["Sr", "4c", 0.0912, 0.25, 0.2175], ["Sr", "4c", 0.2196, 0.25, 0.9514], ["Zn", "4c", 0.1121, 0.25, 0.6248], ["O", "4c", 0.0197, 0.25, 0.4], ["O", "4c", 0.1655, 0.25, 0.7667], ["O", "4c", 0.363, 0.25, 0.5711]], "relaxed_in": "r²SCAN", "starting_structure": "a guess, made by putting other elements into another crystal's structure, and relaxing or resizing it with learned potentials", "slab": {"atoms": 72, "thickness_A": 21.7, "surface_cell": {"a": 3.49, "b": 13.92, "gamma": 90.0}}}, "ground_state": {"method": "r²SCAN", "program": "dft", "energy_above_hull_meV_per_atom": 6, "magnetic_order": "none"}, "notes_on_the_results": {"notes": ["Relaxing forms new Zn–O bonds of 2.05 Å.", "Another cut of this face gives 1.26 J/m²."]}, "run_times": {"this_property": ["The learned potential PET-OMat, first guess at the structure, which DFT may not use (24 atoms): 11 s on 4 vCPUs (Intel Xeon).", "The learned potential PET-OMat, screening and relaxations of candidate slabs, 3 runs (at most 128 atoms): from 91 s (1 face) to 5.7 min (15 faces) on 16 vCPUs, summing to 9.0 min.", "r²SCAN single point, 10 runs (cell with vacuum): from 29 s (48 atoms, 18 k-points) to 91 s (72 atoms, 12 k-points) on 16 vCPUs (Intel Xeon), summing to 8.8 min.", "r²SCAN single point, 9 runs: from 24 s (24 atoms, 36 k-points) to 44 s (48 atoms, 4 k-points, cell with vacuum) on 4 vCPUs (Intel Xeon), summing to 5.2 min.", "r²SCAN relaxation in a fixed cell, 10 runs (cell with vacuum): from 20 s (24 atoms, 15 k-points, 5 steps) to 74 s (48 atoms, 15 k-points, 5 steps) on 16 vCPUs (Intel Xeon), summing to 7.7 min.", "r²SCAN single point with band energies, 5 runs (cell with vacuum): from 67 s (48 atoms, 18 k-points, bands at 28 k-points) to 3.1 min (72 atoms, 12 k-points, bands at 23 k-points) on 16 vCPUs (Intel Xeon), summing to 11 min.", "r²SCAN single point with band energies, 2 runs (24 atoms, 24 k-points, bands at 1 k-point): 17 to 20 s each on 4 vCPUs (Intel Xeon).", "HSE06 single point, 6 runs: from 43 s (24 atoms, 24 k-points) to 82 s (48 atoms, 4 k-points, cell with vacuum) on 16 vCPUs (Intel Xeon), summing to 6.5 min.", "Together these used 12 vCPU-hours.", "These runs were for 5 cuts of its faces together."]}}